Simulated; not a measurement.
{"formula": "GaBr2F", "space_group": "Pnna", "property": "relaxed structure and formation energy", "method": {"name": "r²SCAN+rVV10", "program": "dft", "known_error": "On crystals of molecules or chains in our tests, it missed measured formation enthalpies by 0.07 eV per atom and volumes by 3% on average. Its competing phases and elements may have used any of our builds. Put on one zero, their energies agreed within 0.13 meV per atom in nine of ten, but about one magnetic run in fifty ended in another state."}, "notes": ["The hull is built from a list of measured and predicted phases of these elements, in the same method. Most of those were relaxed by a learned potential and then loosely by DFT, which in a few left the potential's cell as it was.", "The formation energy is relative to α-Ga, solid Br₂ and F₂ molecules.", "Our list of phases has no other structure of this formula, so none was compared.", "The gap of a halide in r²SCAN+rVV10 is typically 25 to 35% too narrow, by our tests."], "values": {"formation_energy_eV_per_atom": -1.529, "energy_above_hull_meV_per_atom": 60, "cohesive_energy_eV_per_atom": 3.25, "band_gap_eV": 3.56, "gap_is_direct": true, "least_direct_gap_eV": 3.56, "density_g_per_cm3": 3.63, "volume_Å3_per_atom": 28.42, "magnetic_order": "none", "dimensions_of_bonding": 1, "is_polar": false, "nearest_neighbours_Å": {"Ga–F": 1.89, "Ga–Br": 2.25}, "neighbours": {"Ga": "2 F at 1.89 Å (91° apart) and 2 Br at 2.25 Å [GaF₂Br₂, with angles of 91, 107, 108 and 129°]", "Br": "1 Ga at 2.25 Å", "F": "2 Ga at 1.89 Å (134° apart)"}, "shortest_distances_of_other_pairs_Å": {"Ga–Ga": 3.48}, "lowest_mixture_of_other_formulas": [{"formula": "GaBr3", "space_group": "P2_1/c", "share_of_atoms": 0.667, "formation_energy_eV_per_atom": -0.912, "structure_is_from": "the Materials Project"}, {"formula": "GaF3", "space_group": "R-3c", "share_of_atoms": 0.333, "formation_energy_eV_per_atom": -2.944, "structure_is_from": "the Materials Project"}], "energy_above_that_mixture_meV_per_atom": 60}, "structure": {"cell": {"a": 6.467, "b": 4.517, "c": 15.566}, "sites": [["Ga", "4c", 0.25, 0, 0.1648], ["Br", "8e", -0.0108, 0.2503, 0.1027], ["F", "4d", 0.3637, 0.25, 0.25]], "relaxed_in": "r²SCAN+rVV10", "before_relaxation": {"source": "a calculated one from the Alexandria database", "space_group": "Pnna", "cell": {"a": 7.346, "b": 4.973, "c": 16.945}, "sites": [["Ga", "4c", 0.25, 0, 0.1721], ["Br", "8e", 0.0043, 0.1903, 0.1135], ["F", "4d", 0.3397, 0.25, 0.25]]}}, "notes_on_the_results": {"notes": ["DFT reaches this structure both by itself and after a learned potential has taken the relaxation's first steps. No distortion of lower symmetry was looked for, except any that an order of spins or orbitals brings, so the crystal may be unstable against one.", "Through its 2 Br and 2 F, Ga shares corners with 2 Ga (Ga–F–Ga 134°).", "The strongest bonds, judged by their lengths, form chains, and the shortest contact between those is Br–Br at 3.83 Å.", "No moments survive from a start with parallel spins.", "The band gap is direct, at Γ."]}, "run_times": {"relaxation_and_ground_state": ["The learned potential PET-MAD, first guess at the structure, which DFT may not use (16 atoms): 11 s on 4 vCPUs (AMD EPYC).", "r²SCAN+rVV10 single point, 2 runs (16 atoms, spin-polarised): 22 s (24 k-points) and 23 s (18 k-points) on 4 vCPUs (Intel Xeon).", "r²SCAN+rVV10 relaxation, 4 runs (16 atoms): from 6 s (18 k-points, 5 steps) to 15 s (24 k-points, 8 steps) on 16 vCPUs, summing to 40 s.", "r²SCAN+rVV10 single point with band energies (16 atoms, 24 k-points, bands at 44 k-points): 7 s on 16 vCPUs (Intel Xeon).", "r²SCAN+rVV10 single point with band energies (16 atoms, 24 k-points, bands at 4 k-points): 13 s on 4 vCPUs (Intel Xeon).", "Together these used 17 vCPU-minutes."]}}